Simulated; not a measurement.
{"formula": "HfCo2Si2", "space_group": "I4/mmm", "property": "pair of antisites", "of": {"defect": "Co and Si on each other's sites", "charge": 0}, "method": {"name": "r²SCAN supercell, relaxed in a fixed cell", "program": "dft", "known_error": "It wasn't checked against measurement; in our tests larger cells changed it by up to 0.52 eV, and may change it by more where the two atoms aren't neighbours or leave their sites."}, "notes": ["Two nearby atoms of unlike elements, from among Co, Hf and Si, were exchanged in a supercell of 60 atoms that repeats every 9.5 Å, and all atoms were relaxed in the fixed cell.", "The values leave out spin–orbit coupling."], "structure": {"cell": {"a": 3.7, "c": 9.545}, "sites": [["Hf", "2a", 0, 0, 0], ["Co", "4d", 0, 0.5, 0.25], ["Si", "4e", 0, 0, 0.3782]], "relaxed_in": "r²SCAN", "starting_structure": "a calculated one from the Materials Project"}, "values": {"energy_to_exchange_two_nearby_atoms_eV": 2.74}, "ground_state": {"method": "r²SCAN", "program": "dft", "energy_above_hull_meV_per_atom": 0, "magnetic_order": "none"}, "notes_on_the_results": {"notes": ["The cheapest pair is Co–Si (2.22 Å), whose exchange takes 2.74 eV.", "The mean distance to the atoms that were nearest to each site goes from 2.22 to 2.33 Å with Si on Co's site (3 Si and 1 Co, which end at 2.19 to 2.37 Å) and from 2.24 to 2.26 Å with Co on Si's site (2 Si and 3 Co, which end at 2.12 to 2.33 Å).", "The exchanged atoms' moments: Co +0.7 μB, against +0.0 on its own site. Each is counted in a sphere whose size follows the atom's shortest bond, so part of a change can come from that. It has a net moment of 1.72 μB.", "A learned potential (PET-OMat) gave DFT its first guess, and found no other low minimum by pushing the atoms around this pair, leaving aside any in which it goes back. Further pairs were relaxed only with that potential, which puts Hf–Si (2.86 Å) and Co–Hf (3.02 Å) higher, though it can misrank them."]}, "run_times": {"this_property": ["The learned potential PET-OMat, relaxations of a supercell with an antisite pair (60 atoms, 3 defect positions): 26 s on 16 vCPUs (Intel Xeon).", "r²SCAN relaxation in a fixed cell, 3 runs (60 atoms, 3×3×3 k-mesh): from 2.2 min (4 steps) to 7.2 min (spin-polarised, 6 steps) on 16 vCPUs (Intel Xeon), summing to 12 min.", "r²SCAN single point, 4 runs: from 43 s (5 atoms, 2,160 k-points) to 31 min (60 atoms, 180 k-points, spin-polarised) on 16 vCPUs (Intel Xeon), summing to 44 min.", "r²SCAN single point (5 atoms, 324 k-points): 9 s on 4 vCPUs (Intel Xeon).", "Together these used 15 vCPU-hours.", "Its runs, timed or not, include those on the perfect crystal."]}}